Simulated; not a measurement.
{"property": "core-level binding energies and their shifts (XPS)", "surface": "TiN(111), with a full layer of O in the places of the next N, and H on one O in three", "species": "Cl (chlorine atom), adsorbed whole. It is bonded to 1 Ti of the surface. Within the slab 3 Ti–N bonds opened.", "structure_from": "r²SCAN+rVV10 in our DFT code relaxed it, after a search with a learned potential. It's the lowest structure found in which the adsorbate stays whole, and its reactions, which may lead lower, weren't searched for. In that functional it lies at -2.82 eV from the clean slab and the free adsorbate.", "series": ["Core levels after adsorption of single atoms on TiN(111), with a full layer of O in the places of the next N, and H on one O in three, changing the element", "Core levels after adsorption of Cl on the metals, nitrides and oxides that meet in selective deposition, changing the surface", "Core levels after adsorption of Cl on TiN(111), changing how the surface is ended"], "slab": "The slab was cut from the bulk crystal, with 7 atomic layers, of which 4 are Ti. The lowest 3 are held at the bulk's places. A held layer of O covers its back. Here its cell has 48 Ti, 36 N, 24 O, 4 H and Cl in all, on 0.93 nm², which makes 1.08 of the added species per nm². The full, ordered layer is an idealised ending.", "definition": "A binding energy is the energy that takes one electron out of that atom's core shell, with the other electrons relaxed and the nuclei held, as in the main line of an X-ray photoelectron spectrum (XPS). It counts from the Fermi level. For a shift from a gas, the clean face's work function is added. A shift is this line less the other, so that a positive one is a higher binding energy. Its initial-state part is the change in the depth of the shell's Kohn–Sham level without a hole, and its final-state part is the rest, which is negative where the hole is better screened. Satellites, multiplets and vibrations are left out.", "method": "Plane-wave PAW DFT in VASP 6.6.1, in r²SCAN, RPBE and PBEsol, all on that one structure, with a cutoff of 450 eV, real-space projectors, Gaussian smearing of 0.15 eV, a shifted 3×3 mesh, and the Coulomb kernel cut off across the vacuum. The PAW files are Ti_sv, N_GW, O, H and Cl_GW. Each energy is the difference of two self-consistent total energies, with and without the hole (ΔSCF). The hole is spherical and has no spin, and the rest of the core is frozen. The runs have no spin. The electron goes to the Fermi level. Our own classical correction, for a charge and its mirror image with the calculated dipole, takes out the repulsion of the hole's periodic images. Charges are Bader's, from critic2, and count the hole's own. They're only a rough guide to a shift, since a hole makes its atom's basin swell, and the border between two atoms of one element moves easily. So a species' gain of Bader electrons overstates what the hole draws from the slab, most of all where its atom is bonded to the surface. A bond here is a distance within about 0.4 Å of the sum of two covalent radii.", "scale": "The calculation gives only differences, so each functional is made to match one measured line of each element, which no shift depends on: Cl 2p3/2 at 207.39 eV in HCl gas (as given by Beach, 1985); Ti 2p3/2 at 453.8 eV from the Fermi level in titanium (as given by the X-Ray Data Booklet); N 1s at 405.52 eV in NH3 gas (as given by Jana and Herbert, 2023).", "known_errors": "Our lab check was on faces of metals, clean and with atoms or small molecules. r²SCAN missed 19 measured shifts of the substrate's own top atoms by 0.07 eV on average, or 20% of their mean size (RPBE by 0.06 eV and PBEsol by 0.06 eV), and by 0.1 at most, and had the right sign in 15 of the 15 of 0.2 eV or more. It missed 34 binding energies by 0.20 eV on average, or 0.05% (RPBE by 0.26 eV and PBEsol by 0.27 eV), and by 0.7 at most. In a change of those from one species or surface to another it missed by 0.29 eV, or 23% of the changes' mean size. That met our own marks. It had no case like this one, with such a species on this sort of substrate, so these values' errors may be larger. The scale of Ti is set in a metallic crystal, and carries over to other materials less well. On such scales r²SCAN's binding energies of gases were off from measurements by -0.1 to +0.1 eV for Sn, -1.2 to -0.3 eV for Ti, -1.1 to -0.3 eV for Cr, +0.3 to +0.4 eV for Fe and +0.2 to +0.9 eV for Co (at most 0.3%), and no other element was tested. A distance between such a line and another element's has that error too, and shifts between like compounds should be surer. On the molecules by which we chose the PAW files, r²SCAN's shifts differed on average from those of all-electron PySCF, whose whole core relaxes, by 0.09 eV for Cl (3%; 7 molecules; 0.03 eV in the final-state part alone), 0.09 eV for Ti (3%; 3 molecules; 0.10 eV in the final-state part alone) and 0.04 eV for N (1%; 8 molecules; 0.02 eV in the final-state part alone). In tests on Al, Cu or Ru, a line moved by 0.02 eV on average and 0.07 at most with the holes twice as far apart, at the same coverage (6 holes, in PBEsol); by 0.01 eV on average and 0.02 at most with a finer k-mesh (6 holes, in PBEsol); by 0.04 eV on average and 0.14 at most with a cutoff of 600 eV and exact projectors (6 holes, in r²SCAN). At the top of a tall species the holes' distance moved one by 0.11 eV. No thicker slab of a metal was tested. No shift of a surface species from a free molecule was checked against measurements, and such a one also has the error of the face's vacuum level. The lines are for this coverage, and include the field of the species in the other cells. In three PBEsol tests outside metals, a quarter of the coverage moved a line by 0.14 to 0.37 eV, or 14 to 27% of the species' change to the vacuum level. A line also depends on its structure: bonds 0.02 Å shorter moved one molecule's Hf 4f by 0.22 eV.", "substrate": {"about": "Its own lines are of a hole in a supercell of 128 atoms of the bulk crystal, at the slab's calculated lattice. The scales' crystals have lattices of their own, so even a pure metal's line can differ a little from the one that sets its scale.", "binding_energy_eV": {"Ti 2p3/2": {"r²SCAN": 454.73, "RPBE": 454.75, "PBEsol": 454.76}, "N 1s": {"r²SCAN": 397.22, "RPBE": 397.22, "PBEsol": 397.43}}, "clean_face's_work_function_eV": {"r²SCAN": 3.48, "RPBE": 3.35, "PBEsol": 3.56}, "work_function_with_the_species_in_r²SCAN_eV": 3.96}, "lines": [{"line": "Cl 2p3/2", "atom": "Cl1", "which_is": "Cl, bonded to Ti of the surface", "atoms_like_it_with_itself": 1, "bond_lengths_ang": {"surface Ti": [2.22]}, "height_over_the_clean_face's_outermost_heavy_atom_ang": 2.8, "doubt": "With a hole in every cell the work function is under 2 eV, so the species probably draws too many electrons. In one such test, putting the holes twice as far apart cut those by 30%, and the line by 0.11 eV.", "binding_energy_eV": {"r²SCAN": 199.33, "RPBE": 199.3, "PBEsol": 199.28}, "shifts": [{"from": "free HCl's Cl bonded to H", "eV": {"r²SCAN": -4.58, "RPBE": -4.74, "PBEsol": -4.55}, "initial-state_part_in_r²SCAN_eV": -0.98, "final-state_part_in_r²SCAN_eV": -3.6}], "in_r²SCAN": {"bader_charge_without_and_with_the_hole_e": [-0.6, 0.0], "species'_gain_of_bader_electrons_with_the_hole": 0.4, "correction_for_the_hole's_images_already_included_eV": -0.16}}, {"line": "Ti 2p3/2", "atom": "Ti2", "which_is": "surface Ti bonded to 3 O, and to Cl of the species", "atoms_like_it_with_itself": 1, "bond_lengths_ang": {"O": [1.79, 1.79, 1.97], "species Cl": [2.22]}, "height_over_the_clean_face's_outermost_heavy_atom_ang": 0.6, "binding_energy_eV": {"r²SCAN": 455.71, "RPBE": 455.65, "PBEsol": 455.65}, "shifts": [{"from": "the substrate's own line", "eV": {"r²SCAN": 0.98, "RPBE": 0.9, "PBEsol": 0.89}, "initial-state_part_in_r²SCAN_eV": 1.4, "final-state_part_in_r²SCAN_eV": -0.42}], "in_r²SCAN": {"bader_charge_without_and_with_the_hole_e": [2.11, 1.73], "correction_for_the_hole's_images_already_included_eV": -0.01}}], "agreement_of_the_functionals": {"shifts_whose_sign_they_agree_on": 2, "shifts_whose_sign_they_disagree_on": 0, "their_mean_span": "0.14 eV, or 5% of the shifts' mean size"}, "clean_face's_top_atoms'_binding_energies_in_r²SCAN_eV": ["Ti bonded to 3 O and 3 N, 1.1 Å deep: 455.04", "Ti bonded to 6 N, 3.6 Å deep: 454.60"], "structure": {"about": "In Å, with z along the outward normal. The atoms with lines are numbered, and the rest of the species and the slab's nearest atoms follow.", "cell_ang": [[10.347, 0.0, 0.0], [-5.174, 8.961, 0.0], [0.0, 0.0, 23.0]], "atoms": ["Cl1 0.00 0.00 0.00", "Ti2 0.02 0.00 -2.22", "O -0.81 -1.48 -2.80", "O -0.81 1.48 -2.80", "O 1.95 0.00 -2.63", "H 2.56 -0.01 -1.87", "Ti 0.13 -2.89 -3.99", "Ti 0.13 2.89 -4.00", "N -1.71 0.00 -5.17", "Ti -2.47 -1.52 -4.00", "Ti -2.46 1.52 -4.00", "N 0.96 1.50 -5.15", "N 0.96 -1.51 -5.15", "O -3.39 0.00 -2.82", "H -3.44 -0.01 -1.86", "O 1.81 2.98 -2.93", "O 1.81 -2.98 -2.93", "Ti 2.68 1.57 -4.00", "Ti 2.68 -1.57 -4.01"]}, "run_times": ["the ground state of a slab in VASP, in PBEsol and then RPBE and then r²SCAN (113 atoms): 2,559 s on 16 vCPUs (AMD EPYC).", "a core hole of a slab in VASP, in PBEsol and then RPBE and then r²SCAN, 2 runs (113 atoms): 2,260 to 3,556 s each on 16 vCPUs (AMD EPYC, Intel Xeon)."]}